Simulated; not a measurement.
{"property": "XPS core-level shifts at a defect", "host": "quartz-type GeO₂", "formula": "GeO2", "space_group": "P3_121", "defect": "Hf on a site of Ge", "symbol": "Hf_Ge(0)", "charge": 0, "series": ["Core-level shifts of the host's atoms around a guest on a site of Ge in quartz-type GeO₂"], "method": "Every value is calculated by DFT, and not measured, in the plane-wave PAW program VASP 6.6.1. The cell has 126 sites, on a lattice from r²SCAN in our DFT code, with one mean-value k-point, a cutoff of 410 eV, a finer grid for the density than usual and the PAW files Ge_d_GW, Hf_sv_GW and O. The start is the lowest state of this charge in an earlier search of many sites, shapes and spins, in r²SCAN and HSE06. Its relaxation is in the meta-GGA r²SCAN, as a closed shell. That state's bonds, charges and core levels are used to choose at most three atoms, within 5.5 Å of the defect. On that structure, r²SCAN, the screened hybrid HSE06 and the GGA PBEsol give each one's binding energy as the difference of two total energies (ΔSCF), without and with a whole core hole. Its electron leaves the cell, the valence electrons relax, and the atoms and the other core electrons are held. The hole has no spin, and there is no spin–orbit coupling. Such an energy holds a constant of the PAW file, so only its shift is given, from a reference in the same supercell. Our own code aligns each cell with the perfect one by its far atoms' core levels, and takes out the potential of a charged defect's images, as Kumagai and Oba's point charges (Phys. Rev. B 89, 195205) in the crystal's calculated static permittivity. Bader charges are from critic2, with the smooth valence density summed in the whole density's basins, so they can differ from all-electron ones. The warm-ups start from neutral atoms' density, which in a charged cell draws a harmless warning from VASP's mixer (BRMIX).", "definitions": "A positive shift is to a higher binding energy. It's that between two peaks of one sample, with one Fermi level, in the limit of few defects. A defect that moves the Fermi level also moves all the peaks together, which isn't counted. A charged defect's own potential is counted, with no screening by free carriers or by a nearby defect of the other sign. The initial-state part is from the Kohn–Sham core level in the ground state, and the screening part is the rest, which is negative where the electrons screen the hole better than at the reference. The final state is the one that an SCF with a closed shell reached, and there are no satellites, widths or intensities. Few atoms lie beside a dilute defect, so a shift doesn't show that its peak could be seen. A small v is a vacancy.", "lab_check": "This method missed its lab check, whose mark was a mean miss of 25%. On 36 shifts of a host's atom with one or two known bonds changed, r²SCAN's mean miss was 0.63 eV, or 56% of the measured shifts' mean size (59% in HSE06 and 52% in PBEsol). Of the 34 that were measured at 0.3 eV or more, it gave 33 the right sign and 1 almost no shift, but it gave the smaller shift of Si–H in silicon the wrong sign. All are lines of O, C, Si, Ge or As, so no metal's line was checked, and none was measured at a lone defect in a bulk crystal. They are of the same bond at a surface, at an interface or in a film, where its strain, screening and charge differ. Our shift was too large in 13 of the 14 where our defect was charged (mostly O–H), and too small in 15 of the 22 where it was neutral. On 6 shifts between two forms of a guest, mostly in heavily doped or implanted samples, r²SCAN's mean miss was 2.55 eV (89%), with every sign right. Most of that miss is from two shifts in SiO₂ between forms of opposite charge, which it made about 2.5 times too large.", "known_error": "In our tests in r²SCAN, a cell about twice as large moved 35 shifts at 16 charged defects by a mean 0.02 eV (1.5% of their mean size) and at most 0.08, and 12 shifts at 6 neutral ones by a mean 0.04 eV (6%) and at most 0.15, at a deep defect in silicon. A cutoff of 600 eV with harder PAW files for the light elements moved 20 shifts by a mean 0.01 eV (0.7%). Like atoms' core levels in the perfect cells differ by up to 0.04 eV, and mostly by under 0.01, so a shift of under 0.1 eV means little. Searching 61 defects again, with three times the random moves, found a lower state at 7 of their 183 stable charges (4%).", "notes": ["Hf's own line isn't given, as this defect is the reference for Hf's other forms in this crystal."], "lines": [{"line": "O 1s", "atom": "O3", "which": "the O whose bonds the defect changes most, or one of several such, which is on or near a site of its own, 1.9 Å from the nearest part of the defect", "neighbours_in_r²SCAN": "1 Ge at 1.73 Å and 1 Hf at 1.94 Å", "Bader_charge_in_r²SCAN_e": -1.25, "against": "the line of O in the perfect crystal", "shift_eV": {"r²SCAN": -0.68, "HSE06": -0.7, "PBEsol": -0.64}, "agreement_between_methods": "The three methods agree on the sign. They span 0.06 eV, or 9% of their mean size.", "parts_in_r²SCAN_eV": {"initial_state": -0.59, "screening": -0.09}, "alignment_and_images_included_in_r²SCAN_eV": 0.08, "reference_sites_in_r²SCAN": [{"neighbours": "2 Ge at 1.75 to 1.76 Å", "Bader_charge_e": -1.26}]}, {"line": "Ge 2p", "atom": "Ge9", "which": "of the Ge at and around the defect, the one with the largest initial-state shift, which is on or near a site of its own, 3.3 Å from the nearest part of the defect", "neighbours_in_r²SCAN": "4 O at 1.73 to 1.76 Å", "Bader_charge_in_r²SCAN_e": 2.51, "against": "the line of Ge in the perfect crystal", "shift_eV": {"r²SCAN": -0.19, "HSE06": -0.2, "PBEsol": -0.18}, "agreement_between_methods": "The three methods agree on the sign. They span 0.02 eV, or 11% of their mean size.", "parts_in_r²SCAN_eV": {"initial_state": -0.18, "screening": -0.01}, "alignment_and_images_included_in_r²SCAN_eV": 0.08, "reference_sites_in_r²SCAN": [{"neighbours": "4 O at 1.75 to 1.76 Å", "Bader_charge_e": 2.52}]}], "structure_in_r²SCAN": {"shape": "One Hf lies on a 4-fold site of Ge, with 4 O at 1.94 Å.", "largest_force_eV_per_Å": 0.03, "triplet_above_the_closed_shell_at_this_structure_and_k_point_eV": 4.53, "nearest_and_most_shifted_atoms": {"columns": "atom, x, y and z (Å from the defect's middle), Bader charge (e), and initial-state shift (eV; Ge 2p and O 1s) from its own site in the perfect crystal, or for one of the defect's own atoms from its reference", "rows": ["Hf1 0.000 0.000 0.000 +2.58 –", "O2 -0.725 1.685 0.632 -1.26 -0.57", "O3 -0.985 -0.775 -1.480 -1.25 -0.59", "O4 1.820 0.208 -0.639 -1.26 -0.57", "O5 -0.191 -1.232 1.488 -1.25 -0.58", "O6 2.269 0.470 2.345 -1.27 +0.15", "O7 -0.731 2.213 -2.358 -1.26 +0.13", "Ge8 -1.777 1.996 1.981 +2.51 -0.14", "Ge9 0.810 -2.555 1.977 +2.51 -0.18", "Ge10 2.617 -0.547 -1.988 +2.51 -0.15", "Ge11 -2.631 -0.562 -1.966 +2.52 -0.18", "O12 1.797 -2.884 0.554 -1.26 -0.07", "O13 -3.405 0.126 -0.540 -1.26 -0.08", "O14 -2.731 0.578 2.386 -1.26 +0.00", "O15 1.884 -2.093 -2.384 -1.26 -0.02", "O16 2.258 3.095 1.364 -1.26 +0.01"]}, "primitive_cell_Å": ["4.9873 0.0000 0.0000", "-2.4936 4.3191 0.0000", "0.0000 0.0000 5.6746"], "supercell_matrix": [[0, 1, -2], [2, -1, 0], [-3, -2, 0]], "nearest_image_Å": 12.4}, "run_times": ["r²SCAN relaxation in VASP, with core levels and a triplet's single point (126 atoms): 1,334 s on 16 vCPUs (AMD EPYC).", "r²SCAN relaxation of the perfect cell in VASP, with core levels (126 atoms): 855 s on 16 vCPUs (AMD EPYC).", "r²SCAN single point in VASP, and its Bader charges in critic2, 2 runs (126 atoms): 493 to 512 s each on 16 vCPUs (AMD EPYC).", "r²SCAN single points without a core hole and with each, in VASP, from a semilocal warm-up, 3 runs (126 atoms): 599 to 1,209 s each on 16 vCPUs (AMD EPYC, Intel Xeon).", "HSE06 single point without a core hole, in VASP, from a semilocal warm-up, 2 runs (126 atoms): 1,327 to 1,897 s each on 16 vCPUs (AMD EPYC).", "HSE06 single point with a core hole, in VASP, from a semilocal warm-up, 4 runs (126 atoms): 977 to 1,567 s each on 16 vCPUs (AMD EPYC, Intel Xeon).", "PBEsol single points without a core hole and with each, in VASP, from a semilocal warm-up, 3 runs (126 atoms): 282 to 406 s each on 16 vCPUs (AMD EPYC, Intel Xeon).", "PBEsol single point without a core hole, in VASP, from a semilocal warm-up (126 atoms): 123 s on 16 vCPUs (AMD EPYC)."]}